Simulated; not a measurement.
{"title": "Further dissociation, on bare wurtzite ZnO(10-10): first HfCl₄ dissociates at its bond to Cl; and in this step the fragment gives Cl to the face", "sort": "further dissociation", "process": "Steps of this sort occur in chemical vapour and atomic layer deposition. These molecules and this surface are one of many combinations that were calculated for comparison, and need not be a working process.", "equation": "HfCl₃* → HfCl₂* + Cl*", "notation": "A star marks what is bound to the surface.", "surface": "bare wurtzite ZnO(10-10), carrying the product of HfCl₄ → HfCl₃* + Cl*. Its Hf atom is bonded to three O of the face's own", "molecules": ["HfCl₄, hafnium tetrachloride"], "series": [{"series": "on several surfaces: first HfCl₄ dissociates at its bond to Cl; and in this step the fragment gives Cl to the face", "what_changes": "the surface", "here": "bare wurtzite ZnO(10-10)"}, {"series": "on bare wurtzite ZnO(10-10): first MCl₄ dissociates at its bond to Cl; and in this step the fragment gives Cl to the face", "what_changes": "the central atom M", "here": "Hf"}, {"series": "on bare wurtzite ZnO(10-10): first HfL₄ dissociates at its bond to L; and in this step the fragment gives L to the face", "what_changes": "the ligand L", "here": "Cl"}, {"series": "on bare wurtzite ZnO(10-10): HfCl₄ loses one Cl after another, the first as it arrives from the gas", "what_changes": "the number of ligands already lost", "here": 1}], "method": {"slab": "The slab was cut from the bulk crystal, with 4 bilayers, of which the lowest 2 are held. Its back is bare and relaxed. The cell has r²SCAN+rVV10's own lattice constants. For this record DFT relaxed all but the 64 held atoms of the slab's 133 (HfZn₆₄O₆₄Cl₄), in a periodic cell of 12.90 by 10.39 Å at 90° (1.34 nm²) that is 25 Å high.", "dft": "Plane-wave PAW DFT in our DFT code, with a cutoff of 540 eV (around which the plane waves fade out), the Γ point alone, Gaussian smearing of 0.01 eV and a dipole correction. Structures were converged on r²SCAN+rVV10's own forces, to 0.03 eV/Å unless a doubt says otherwise, by our optimiser, in which a learned potential only chooses the next point. Each energy is then a single point with a search for lower electronic states, magnetic ones included. The values in HSE06-D3(BJ), rev-vdW-DF2, RPBE and ωB97M-V are such single points on r²SCAN+rVV10's structures, and not those methods' own minima or saddles. RPBE has no dispersion term, so can put a state that dispersion binds, as it does a large adsorbed molecule, far too high.", "search": "Paths were searched with the potential PET-MAD (PET-MAD-S 1.6, learned from r²SCAN without spin), with D3(BJ) added. From 18 choices of reacting atoms it relaxed 213 poses with the bonds half made, tried to climb from 32 of them to saddles, and drove the bonds from 20 other starts, and found 24 paths, repeats included. The choices were of these sorts: towards a Zn atom bonded to one Cl and three O, with the Hf brought to an O atom bonded to four Zn; towards a Zn atom bonded to one Cl and three O; towards a Zn atom bonded to three O, with the Hf brought to an O atom bonded to four Zn; towards a Zn atom bonded to three O. A second learned potential made 170 further searches for saddles. 4 of the lowest paths were then tried in DFT. The record gives one that runs downhill from the gas if there is one, and otherwise the lowest, preferring those without side reactions. Each saddle has a negative curvature in DFT, and was followed down on both sides. A lower path, or another reaction altogether, may exist.", "zero_point_terms": "They are harmonic, from the vibrations of 13 atoms at and around the reacting bonds, with all the others held. Each is for r²SCAN+rVV10's own states, and needn't suit a method whose value is between others.", "warnings": "The optimiser's points go through the program's interface for dynamics, which can warn of a trajectory's energy whenever the search jumps to an unrelated structure. A real change of electronic state at a given structure shows against its single point, and is then listed as a doubt."}, "known_errors": ["This sort of step hasn't been checked against measurements. Where 17 of our saddles' energies from the gas were set against experiments, mostly for small molecules on silicon and metals, r²SCAN+rVV10 was off by 0.38 eV on average (70% of their mean size), and too low in 16. On the same structures the error was 0.30 eV (55%) in rev-vdW-DF2, 0.28 eV (51%) in RPBE.", "In 97 random steps of this kind, searched with one potential, a second search with twice the tries found a path more than 0.1 eV lower, or one with no barrier, in 16, where barriers averaged 0.9 eV. Three slower ones hadn't ended, and neither search can find a mechanism that wasn't among its routes.", "On our structures, mostly of non-metals, VASP's single points repeated 133 of r²SCAN+rVV10's barriers to 0.008 eV on average (1% of their mean size), and 159 reaction energies to 0.012 eV (1%). A finer k-mesh moved such values by under 0.01 eV on average (under 1%), and by 0.17 eV at most.", "Energies are electronic ones, extrapolated to no smearing, with no zero-point, thermal or entropy terms and no spin–orbit coupling. They hold for this slab and coverage, and the slab's size wasn't varied for this case."], "reacting_bonds": {"site_and_mechanism": "towards a Zn atom bonded to one Cl and three O, with the Hf brought to an O atom bonded to four Zn (as the search began, since a pair that it drew together doesn't meet on the path)", "bonds_to_break": ["Hf129–Cl131"], "pairs_that_the_search_drew_together": ["Hf129–O107"]}, "outcome": "One saddle was found on the path.", "values": [{"quantity": "barrier", "definition": "The energy of the saddle less that of the surface before the step.", "eV": {"r²SCAN+rVV10": 0.05, "HSE06-D3(BJ)": 0.05, "rev-vdW-DF2": 0.15, "RPBE": 0.16, "ωB97M-V": 0.06}, "agreement": "The slab's 4 methods with dispersion span 0.10 eV.", "zero_point_term_to_add_eV": {"r²SCAN+rVV10": -0.01}}, {"quantity": "reverse barrier"}, {"quantity": "reaction energy"}, {"quantity": "reaction energy to the lowest product found"}], "states": {"about": "All of these are r²SCAN+rVV10's, unless a key names another method. An atom's number is its place in the cell, and a bonded neighbour is any atom within about 1.3 times the sum of the covalent radii, which at a saddle can be a mere contact. Energies count from the surface before the step, with any arriving gas far away. An imaginary wavenumber is from DFT's curvature along a direction that the optimiser's model gave, so its size is a lower limit. A slab's gap and edges are those of the whole thin slab at its k-points, surface states and underside included, so they aren't the material's own. The dipole is the whole cell's, and is positive where its positive end is on top.", "in_order": [{"state": "the surface before the step", "is": "a minimum", "energy_eV": 0.0, "lengths_Å": {"Hf129–Cl131": 2.5, "Hf129–O107": 4.18}, "bonded_neighbours_Å": {"Hf129": "O122 2.01, O128 2.05, O105 2.17, Cl131 2.50, Cl132 2.52, Cl133 2.53", "Cl131": "Hf129 2.50, Zn120 2.52"}, "bader_charges_e": {"O107": -1.28, "Hf129": 2.59, "Cl131": -0.66}, "gap_eV": {"r²SCAN+rVV10": 1.28, "HSE06-D3(BJ)": 2.53}, "band_edges_from_the_vacuum_eV": {"r²SCAN+rVV10": {"highest_filled": -6.5, "lowest_empty": -5.22}, "HSE06-D3(BJ)": {"highest_filled": -7.35, "lowest_empty": -4.83}}, "dipole_e_Å": -0.49}, {"state": "the path's start", "is": "a minimum", "energy_eV": 0.02, "lengths_Å": {"Hf129–Cl131": 2.78, "Hf129–O107": 3.9}, "other_bonds_since_the_reactants": "Zn81–O105, Zn98–O106 and Zn114–O121 formed, and Zn98–O105 and Zn114–O122 parted"}, {"state": "the saddle", "is": "a saddle", "energy_eV": 0.05, "lengths_Å": {"Hf129–Cl131": 3.09, "Hf129–O107": 3.84}, "imaginary_wavenumber_per_cm": 55, "bonded_neighbours_Å": {"Hf129": "O122 1.95, O128 2.00, O105 2.00, Cl133 2.55, Cl132 2.57, Cl131 3.09", "Cl131": "Zn120 2.27, Hf129 3.09"}, "bader_charges_e": {"O107": -1.28, "Hf129": 2.57, "Cl131": -0.65}, "gap_eV": {"r²SCAN+rVV10": 1.35, "HSE06-D3(BJ)": 2.64}, "dipole_e_Å": -0.52, "other_bonds_since_the_reactants": "Zn81–O105, Zn98–O106 and Zn114–O121 formed, and Zn98–O105 and Zn114–O122 parted"}, {"state": "the path's end", "is": "a minimum", "energy_eV": -0.42, "lengths_Å": {"Hf129–Cl131": 3.86, "Hf129–O107": 3.8}, "bonded_neighbours_Å": {"Hf129": "O128 1.93, O122 1.94, O105 1.97, Cl133 2.60, Cl132 2.65", "Cl131": "Zn114 2.26, Zn120 2.58"}, "bader_charges_e": {"O107": -1.28, "Hf129": 2.57, "Cl131": -0.62}, "gap_eV": {"r²SCAN+rVV10": 1.3, "HSE06-D3(BJ)": 2.59}, "dipole_e_Å": -0.14, "other_bonds_since_the_reactants": "Zn81–O105, Zn98–O106, Zn98–O108, Zn98–Zn114, Zn114–O121 and Zn114–Cl131 formed, and O90–Zn98, Zn98–O105, Zn98–O128, O106–Zn114, O108–Zn114 and Zn114–O122 parted"}]}, "structures": {"about": "Positions in Å of the reacting groups and the atoms that hold them, with the vacuum along +z. The slab is periodic in its plane, so two bonded atoms may be printed a cell apart. The minima and saddles are r²SCAN+rVV10's."}, "run_times": ["search for the lowest product with the learned potential PET-MAD and D3(BJ), 2 runs (133 atoms): 248 to 505 s each on 16 vCPUs (AMD EPYC, Intel Xeon).", "first guesses at the step's saddles with the learned potential PET-MAD and D3(BJ), 2 runs (133 atoms): 315 to 338 s each on 16 vCPUs (AMD EPYC, Intel Xeon).", "relaxations with a learned potential, and not DFT, 2 runs (133 atoms): 36 to 53 s each on one shared H100.", "checks of the proposed structures with the learned potential PET-MAD and D3(BJ), 3 runs (133 atoms): 15 to 190 s each on 8 vCPUs (AMD EPYC).", "r²SCAN+rVV10 relaxation in our DFT code, with the learned potential PET-MAD choosing the steps, 8 runs (128 to 133 atoms): 47 to 119 s each on 16 vCPUs (AMD EPYC, AMD EPYC 9755, Intel Xeon, Intel Xeon 6975P-C).", "r²SCAN+rVV10 single point in our DFT code, with a search for lower electronic states, 11 runs (128 to 133 atoms): 47 to 281 s each on 16 vCPUs (AMD EPYC, AMD EPYC 9755, Intel Xeon).", "r²SCAN+rVV10 relaxation of a molecule in our DFT code, with the learned potential PET-MAD choosing the steps (5 atoms): 17 s on 8 vCPUs (AMD EPYC).", "r²SCAN+rVV10 single point of a molecule in our DFT code, with a search for lower electronic states (5 atoms): 31 s on 8 vCPUs (AMD EPYC).", "search for the step's paths with the learned potential PET-MAD and D3(BJ) (133 atoms): 2,802 s on 16 vCPUs (Intel Xeon).", "searches for saddles and their ends with a learned potential, and not DFT, 3 runs (133 atoms): 18 to 68 s each on one shared H100.", "turning groups about their bonds, with no energies: 1 s on 4 vCPUs (AMD EPYC).", "r²SCAN+rVV10 search for saddles and their ends in our DFT code, with the learned potential PET-MAD choosing the steps (133 atoms): 709 s on 16 vCPUs (AMD EPYC).", "rev-vdW-DF2 single point in our DFT code, with a search for lower electronic states, 2 runs (133 atoms): 85 to 121 s each on 16 vCPUs (AMD EPYC, AMD EPYC 9755).", "RPBE single point in our DFT code, with a search for lower electronic states, 2 runs (133 atoms): 70 to 83 s each on 16 vCPUs (Intel Xeon).", "HSE06-D3(BJ) single point in our DFT code, with a search for lower electronic states, 2 runs (133 atoms): 283 to 812 s each on 16 vCPUs (AMD EPYC, Intel Xeon).", "ωB97M-V single point in our DFT code, with a search for lower electronic states, 2 runs (133 atoms): 1,048 to 3,554 s each on 16 vCPUs (AMD EPYC, Intel Xeon).", "rev-vdW-DF2 single points on 2 structures in our DFT code, with a search for lower electronic states (133 atoms): 186 s on 16 vCPUs (Intel Xeon).", "RPBE single points on 2 structures in our DFT code, with a search for lower electronic states (133 atoms): 96 s on 16 vCPUs (Intel Xeon).", "HSE06-D3(BJ) single points on 2 structures in our DFT code, with a search for lower electronic states (133 atoms): 1,093 s on 16 vCPUs (Intel Xeon).", "ωB97M-V single points on 2 structures in our DFT code, with a search for lower electronic states (133 atoms): 3,498 s on 16 vCPUs (AMD EPYC 9755).", "r²SCAN+rVV10 force constants by finite differences in our DFT code, 3 runs (133 atoms): 537 to 1,186 s each on 16 vCPUs (AMD EPYC, Intel Xeon)."]}